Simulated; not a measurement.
{"formula": "UO2(HSO4)2", "space_group": "P2_1/c", "property": "orbital make-up of the electronic states", "method": {"name": "r²SCAN, with Löwdin's projections of the states", "program": "our DFT code", "known_error": "In our tests on 61 crystals, our DFT code and VASP agreed within 0.05 eV on a centre and 1 point on a share nine times in ten, but another choice of orbitals often changes a share by 10 to 60% of itself, and typically moves a centre by 0.1 eV, or by 0.3 for an early metal's d and 0.7 for a metal's p."}, "notes": ["Our DFT code projects the states on free atoms' orbitals, made orthogonal by Löwdin's method, and our own script averages over energy, so counts and shares are approximate.", "A shell's centre is the mean energy of the middle 80% of its filled states, over all its element's atoms, and its marks are the means around their 10% and 90% points. Its count includes its share of the bonds, so a formally empty shell has one too.", "Energies are from the valence-band top, and states are counted down to −12 eV. A shell may have gaps between its marks, so its centre is a mean and needn't be a level. Weight in a distant band can pull a mark far out, and the centre too.", "In reality the 5f states of U are much changed by spin–orbit coupling and by correlation, which are left out, so their figures are only a rough guide.", "The shares of the highest filled and the lowest empty state are means over any states that are degenerate with them. Those within 0.3 eV can differ, since a flatter band nearby can outweigh that state.", "The rest of the states lies in shells that aren't named, such as most elements' outer s, or in no orbital, as between the atoms. Most metals' empty p shells aren't projected on, so their neighbours' counts and shares take in part of that weight.", "The d shell of U is wide enough to take in part of the neighbours' states, so its weight in the filled states can be too high.", "The remaining notes are on the crystal's structure and ground state.", "Where empty 5f levels set the gap, that in r²SCAN can be far narrower than a hybrid functional's, and we haven't tested it against measurement.", "With spin–orbit coupling a gap in r²SCAN is usually too narrow, so it needn't be nearer the real one than the gap without."], "caution": "Some of these results are doubtful; see the notes after them.", "structure": {"cell": {"a": 7.944, "b": 8.185, "c": 13.395, "beta": 110.38}, "sites": [["U", "4e", 0.1822, 0.2205, 0.4175], ["H", "4e", 0.2414, 0.6983, 0.38], ["H", "4e", 0.4766, 0.5637, 0.2713], ["S", "4e", 0.0251, 0.1242, 0.133], ["S", "4e", 0.4644, 0.6013, 0.8394], ["O", "4e", -0.0071, 0.0456, 0.8385], ["O", "4e", 0.004, 0.5924, 0.1035], ["O", "4e", 0.1165, 0.222, 0.2276], ["O", "4e", 0.114, 0.1373, 0.0551], ["O", "4e", 0.1636, 0.6963, 0.4245], ["O", "4e", 0.3501, 0.0036, 0.3769], ["O", "4e", 0.3494, 0.0946, 0.5876], ["O", "4e", 0.367, 0.15, 0.937], ["O", "4e", 0.3908, 0.7337, 0.3178], ["O", "4e", 0.46, 0.5404, 0.7293]], "relaxed_in": "r²SCAN", "starting_structure": "a calculated one from the Materials Project"}, "values": {"filled_shells": {"U 6d": {"electrons_per_atom": 1.7, "centre_eV": -3.37, "lower_mark_eV": -7.2, "upper_mark_eV": -1.8}, "U 5f": {"electrons_per_atom": 2.6, "centre_eV": -1.29, "lower_mark_eV": -3.9, "upper_mark_eV": -0.1}, "H 1s": {"electrons_per_atom": 0.4, "centre_eV": -8.43, "lower_mark_eV": -10.3, "upper_mark_eV": -3.8}, "S 3p": {"electrons_per_atom": 1.3, "centre_eV": -6.33, "lower_mark_eV": -8.7, "upper_mark_eV": -3.4}, "O 2p": {"electrons_per_atom": 4.7, "centre_eV": -2.77, "lower_mark_eV": -7.2, "upper_mark_eV": -0.5}}, "shares_within_0.3_eV_of_the_valence_band_top_percent": {"O 2p": 72, "U 5f": 22, "the rest": 6}, "shares_within_0.3_eV_of_the_conduction_band_bottom_percent": {"U 5f": 95, "O 2p": 3, "the rest": 1}, "shares_of_the_highest_filled_state_percent": {"O 2p": 75, "U 5f": 19, "the rest": 6}, "shares_of_the_lowest_empty_state_percent": {"U 5f": 95, "O 2p": 2, "S 3p": 1, "U 6d": 1, "the rest": 2}}, "ground_state": {"method": "r²SCAN", "program": "our DFT code", "energy_above_hull_meV_per_atom": 0, "magnetic_order": "none"}, "notes_on_the_results": {"notes": ["What a shell has below the lowest energy that is counted, as in the 2s bands of N, O and F, is left out, so its count can be short. That limit may run through a band here, so the marks and centres of H 1s may depend on it.", "The remaining notes are on the crystal's structure and ground state.", "The ground state's band edges weren't searched for again with spin–orbit coupling, so its gap with that may be too wide."]}, "run_times": {"this_property": ["Our DFT code, r²SCAN single point with density of states (60 atoms, 36 k-points, 280-point k-mesh for the density of states): 2.7 min on 16 vCPUs (AMD EPYC)."]}}